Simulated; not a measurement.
{"step": "N2* → 2 N*", "face": "RhAl(110)", "about": "Part of a network of reactions for the thermal atomic layer deposition of RhAl on itself. The slab was cut from the crystal at rev-vdW-DF2's lattice (a = 2.990 Å), and is 6.4 Å thick, with its lowest 50% of atoms held and Al and Rh outermost. In rev-vdW-DF2 it had the lowest surface energy of 8 endings of 5 low-index faces that aren't polar, each in its smallest cell, at chemical potentials midway between those of the film's equilibria with its two neighbouring solids. In rev-vdW-DF2's tests of this slab with Cl, CO and an adatom, a finer k-mesh than the energies' moved an energy of adsorption by up to 0.04 eV (2.3%), a wider cell (where the site was the same) by 0.009 eV (0.5%), and more held layers by 0.06 eV (3.7%), where the percentages are of those energies' mean size.", "method": "Plane-wave PAW DFT in our DFT code. rev-vdW-DF2 made the structures and vibrations, from starts that learned potentials proposed, and r²SCAN+rVV10, optB88-vdW and RPBE are single points on those structures. optB88-vdW is close kin to rev-vdW-DF2, so their agreement shows little, and RPBE has no dispersion, so it binds large fragments too weakly. A star marks what is adsorbed. Each fragment is alone in its cell on a clean face, where a film that grows is crowded and rough. Energies are electronic, with no zero-point energy unless they say so. The slab is Al32Rh32, with its lowest 32 atoms held, in a cell of 1.01 nm² by 22.5 Å, with a dipole correction. Its k-mesh is 2×2 shifted for structures and 3×3 for energies, which are extrapolated from a Gaussian smearing of 0.2 eV. Each energy had a search for lower electronic states. rev-vdW-DF2's also tested for a magnet, and the other methods have spin only where it found one. Wavenumbers are with the slab held still, so by the reduced mass the stretch of a bond to one of its atoms is too low, by up to about half where that atom is much the lighter. Reactants and products are each at their lowest found, and apart, from runs that aren't among those timed here. Free molecules and solids were relaxed in rev-vdW-DF2 too, in cells and meshes of their own, and each method has one cutoff for them and the slab. Atoms count as bonded within 1.22 times the sum of their covalent radii plus 0.1 Å, and hollows of different stacking aren't told apart.", "search": "The learned potential PET-MAD began 18 scans and 40 guesses with the bonds half made, and refined the lowest, which it also tried at 24 other places. Another learned potential climbed from 32 copies of the lowest tops. DFT tried 2 of the lowest paths, and a lower one may exist. Moves between sites and conformers are taken to be faster than the step. One calculator jumped between all these structures, which is the likely cause of any warning on its trajectory's energy.", "known_errors": ["Against 15 barriers of small molecules on Ru, Rh, Ir and NiAl, derived from measurements (three are those of functionals that match molecular beams, one of them RPBE), the mean absolute error was 0.41 eV (46% of the mean size) in rev-vdW-DF2, 0.50 (55%) in r²SCAN+rVV10, 0.35 (39%) in optB88-vdW and 0.16 (18%) in RPBE. On average rev-vdW-DF2 put the 7 from the gas 0.56 eV (77%) too low, the 5 splittings on the surface 0.29 eV (31%) too low and the 3 recombinations 0.28 eV (22%) too high. In rev-vdW-DF2, 29 differences between them of over 0.2 eV (0.87 on average) were 58% off, and 86% had the right sign. So rev-vdW-DF2 missed our pass mark (0.2 eV and 25%, with differences under 50% off and 85% right in sign). RPBE met it. Trends between faces are barely tested. No measured case had a halogen, a precursor or a large ligand, or was on Mo or a silicide.", "A random 162 steps were searched again on PET-MAD alone, about three times as hard and from another seed. In rev-vdW-DF2 its top was over 0.1 eV lower (about 14% of a typical barrier) in 24, and that much higher in 11. Only 10 of the lower ones were converged saddles that lead to the products, and those were at most 0.5 eV lower.", "As a test of the program alone, VASP made r²SCAN+rVV10 single points on the same structures for 1099 steps of smaller fragments without spin. Its barriers differed from our DFT code's by a mean 0.004 eV (0.6% of their mean size), and by at most 0.03."], "outcome": "The top is a saddle that was converged on DFT's forces, with a negative curvature along its mode. DFT relaxations from its two sides gave the structures before and after it. Those could stop at 0.05 eV/Å, so either may be a shelf and no true minimum.", "top_above_the_reactants_eV": {"rev-vdW-DF2": 3.14, "r²SCAN+rVV10": 3.31, "optB88-vdW": 3.08, "RPBE": 3.61, "range": "0.53 eV, 16% of their mean size (0.23 eV without RPBE)"}, "top_above_the_free_molecule_eV": {"rev-vdW-DF2": 2.59, "r²SCAN+rVV10": 2.67, "optB88-vdW": 2.55, "RPBE": 3.45, "range": "0.90 eV, 32% of their mean size (0.12 eV without RPBE)", "signs": "agree"}, "reaction_energy_eV": {"rev-vdW-DF2": 0.64, "r²SCAN+rVV10": 0.52, "optB88-vdW": 0.49, "RPBE": 1.35, "range": "0.86 eV, 115% of their mean size (0.15 eV without RPBE)", "signs": "agree"}, "rates": {"about": "By transition-state theory, at kT/h over the highest in free energy of the top and the two sides, with no tunnelling, diffusion or count of equivalent paths. Where two fragments meet, a constant is per site, and is to be multiplied by both coverages. The adsorbate's atoms vibrate harmonically on a rigid slab, with imaginary modes and those under 50 cm⁻¹ raised to that, which understates the entropy of what is loosely bound.", "°C": [200, 300, 400], "forward": {"rev-vdW-DF2_zero_point_change_to_the_top_eV": -0.07, "rev-vdW-DF2_prefactor_over_the_top_at_300_°C_per_s": "4.9e+11", "log10_rate_constant_per_s": {"rev-vdW-DF2": [-21.0, -15.3, -11.3], "r²SCAN+rVV10": [-22.8, -16.8, -12.6], "optB88-vdW": [-20.3, -14.8, -10.8], "RPBE": [-26.0, -19.4, -14.8], "range": [5.7, 4.6, 4.0], "range_without_RPBE": [2.5, 2.0, 1.8]}}, "backward": {"rev-vdW-DF2_zero_point_change_to_the_top_eV": -0.03, "rev-vdW-DF2_prefactor_over_the_top_at_300_°C_per_s": "6.3e+12", "log10_rate_constant_per_s": {"rev-vdW-DF2": [-13.5, -8.9, -5.6], "r²SCAN+rVV10": [-16.6, -11.4, -7.8], "optB88-vdW": [-14.5, -9.7, -6.3], "RPBE": [-11.0, -6.8, -3.8], "range": [5.6, 4.6, 4.0], "range_without_RPBE": [3.1, 2.5, 2.2]}}, "from_the_gas": {"about": "Of an ideal gas that is trapped at every collision, and then either leaves or takes this step, on 15 sites a nm².", "collisions_per_site_and_s_at_10_Pa": [15000.0, 14000.0, 13000.0], "log10_chance_per_collision": {"rev-vdW-DF2": [-30.9, -26.1, -22.7], "r²SCAN+rVV10": [-31.8, -26.8, -23.3], "optB88-vdW": [-30.6, -25.8, -22.4], "RPBE": [-40.2, -33.7, -29.2], "range": [9.6, 7.9, 6.8], "range_without_RPBE": [1.2, 1.0, 0.9]}}}, "in_rev-vdW-DF2": {"apart": {"N2*": "N to 1 Rh", "N*": "N to 2 Al and 2 Rh"}, "along_the_path": {"before": {"eV_against_the_top_on_the_structures_mesh": -1.29, "parting_N1–N2_Å": 1.28, "bonded": "N to 1 Al and 1 Rh (×2)"}, "top": {"eV_against_the_top_on_the_structures_mesh": 0.0, "parting_N1–N2_Å": 2.0, "bonded": "N to 2 Al and 1 Rh; N to 1 Al and 1 Rh"}, "after": {"eV_against_the_top_on_the_structures_mesh": -1.27, "parting_N1–N2_Å": 2.93, "bonded": "N to 2 Al and 1 Rh; N to 1 Al and 2 Rh"}}, "at_the_top": {"bonds_to_the_slab_Å": {"N1–Al(s)": [1.86, 2.05], "N1–Rh(s)": [1.98], "N2–Al(s)": [1.87], "N2–Rh(s)": [1.9]}, "bader_charge_e": -2.2, "bader_charges_e": {"N1": -1.27, "N2": -0.93}, "work_function_eV": {"clean": 5.05, "with_it": 5.29}, "d_band_centre_of_the_bonded_atoms_when_clean_eV": -1.61, "largest_move_of_a_slab_atom_Å": 0.28, "wavenumbers_cm-1": "365i 202 387 478 501 543", "structure_Å": "N1 0.00 0.00 1.01; N2 0.85 -1.80 1.19; Al(s) 1.43 0.77 0.10; Al(s) -0.69 -1.73 0.14; Rh(s) -1.39 0.77 -0.17; Rh(s) 2.23 -1.83 -0.12"}}, "notes": ["No barrier was sought between the gas and its adsorbed state."], "run_times": ["a search for a fragment's poses with the learned potential PET-MAD (66 atoms): 176 s on 16 vCPUs (Intel Xeon).", "a search for a step's saddles with the learned potential PET-MAD (66 atoms): 461 s on 16 vCPUs (AMD EPYC).", "rev-vdW-DF2 search for a saddle and its ends in our DFT code, with the learned potential PET-MAD choosing the steps (66 atoms): 586 s on 16 vCPUs (Intel Xeon).", "rev-vdW-DF2 relaxation of a slab in our DFT code (64 atoms): 21 s on 16 vCPUs (AMD EPYC).", "rev-vdW-DF2 single point on a slab in our DFT code, with a search for lower electronic states, 3 runs (64 to 66 atoms): 12 to 1,017 s each on 16 vCPUs (AMD EPYC, Intel Xeon).", "r²SCAN+rVV10 single point on a slab in our DFT code, with a search for lower electronic states, 2 runs (64 to 66 atoms): 55 to 293 s each on 16 vCPUs (AMD EPYC, Intel Xeon).", "optB88-vdW single point on a slab in our DFT code, with a search for lower electronic states, 2 runs (64 to 66 atoms): 19 to 121 s each on 16 vCPUs (AMD EPYC, Intel Xeon).", "RPBE single point on a slab in our DFT code, with a search for lower electronic states, 2 runs (64 to 66 atoms): 16 to 24 s each on 16 vCPUs (AMD EPYC).", "searches for saddles and their ends with a learned potential, and not DFT (66 atoms): 13 s on one shared H100.", "rev-vdW-DF2 force constants of an adsorbate by finite differences in our DFT code (66 atoms): 248 s on 16 vCPUs (Intel Xeon)."]}